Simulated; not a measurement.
{"formula": "C14H6Br4F4I2N6", "space_group": "P-1", "property": "orbital make-up of the electronic states", "method": {"name": "r²SCAN+rVV10, with Löwdin's projections of the states", "program": "our DFT code", "known_error": "In our tests on 61 crystals, our DFT code and VASP agreed within 0.05 eV on a centre and 1 point on a share nine times in ten, but another choice of orbitals often changes a share by 10 to 60% of itself, and typically moves a centre by 0.1 eV, or by 0.3 for an early metal's d and 0.7 for a metal's p."}, "notes": ["Our DFT code projects the states on free atoms' orbitals, made orthogonal by Löwdin's method, and our own script averages over energy, so counts and shares are approximate.", "A shell's centre is the mean energy of the middle 80% of its filled states, over all its element's atoms, and its marks are the means around their 10% and 90% points. Its count includes its share of the bonds, so a formally empty shell has one too.", "Energies are from the valence-band top, and states are counted down to −12 eV. A shell may have gaps between its marks, so its centre is a mean and needn't be a level. Weight in a distant band can pull a mark far out, and the centre too.", "The shares of the highest filled and the lowest empty state are means over any states that are degenerate with them. Those within 0.3 eV can differ, since a flatter band nearby can outweigh that state.", "The rest of the states lies in shells that aren't named, such as most elements' outer s, or in no orbital, as between the atoms.", "These states are calculated without spin–orbit coupling, which would split Br 4p and I 5p.", "The remaining notes are on the crystal's structure and ground state.", "In a crystal of molecules, the gap in r²SCAN+rVV10 was typically 35 to 45% narrower than by G₀W₀ in our tests."], "caution": "Some of these results are doubtful; see the notes after them.", "structure": {"cell": {"a": 5.589, "b": 9.657, "c": 10.264, "alpha": 100.32, "beta": 103.22, "gamma": 94.06}, "sites": [["C", "2i", 0.0658, 0.1393, 0.4991], ["C", "2i", 0.0717, 0.2412, 0.0126], ["C", "2i", 0.079, 0.4191, 0.1895], ["C", "2i", 0.1556, 0.7287, 0.0564], ["C", "2i", 0.1577, 0.5489, 0.876], ["C", "2i", 0.1692, 0.9226, 0.5741], ["C", "2i", 0.2317, 0.0634, 0.5712], ["H", "2i", 0.2036, 0.3948, 0.7227], ["H", "2i", 0.2481, 0.7885, 0.1574], ["H", "2i", 0.4369, 0.4235, 0.8758], ["N", "2i", 0.1884, 0.3167, 0.135], ["N", "2i", 0.2672, 0.6245, 0.0013], ["N", "2i", 0.274, 0.4466, 0.8197], ["I", "2i", 0.4155, 0.8126, 0.6901], ["Br", "2i", 0.227, 0.0944, 0.9285], ["Br", "2i", 0.2488, 0.5349, 0.3599], ["F", "2i", 0.1392, 0.2748, 0.5019], ["F", "2i", 0.4553, 0.1305, 0.6388]], "relaxed_in": "r²SCAN+rVV10", "starting_structure": "a measured one from the Crystallography Open Database"}, "values": {"filled_shells": {"C 2p": {"electrons_per_atom": 2.3, "centre_eV": -6.02, "lower_mark_eV": -10.2, "upper_mark_eV": -1.3}, "H 1s": {"electrons_per_atom": 0.5, "centre_eV": -7.49, "lower_mark_eV": -10.0, "upper_mark_eV": -4.8}, "N 2p": {"electrons_per_atom": 3.7, "centre_eV": -5.11, "lower_mark_eV": -10.1, "upper_mark_eV": -1.3}, "I 5p": {"electrons_per_atom": 4.8, "centre_eV": -2.28, "lower_mark_eV": -5.3, "upper_mark_eV": -1.0}, "Br 4p": {"electrons_per_atom": 5.0, "centre_eV": -2.9, "lower_mark_eV": -6.1, "upper_mark_eV": -1.5}, "F 2p": {"electrons_per_atom": 5.2, "centre_eV": -7.0, "lower_mark_eV": -10.1, "upper_mark_eV": -4.2}}, "shares_within_0.3_eV_of_the_valence_band_top_percent": {"C 2p": 41, "N 2p": 40, "Br 4p": 17, "the rest": 2}, "shares_within_0.3_eV_of_the_conduction_band_bottom_percent": {"N 2p": 45, "C 2p": 41, "Br 4p": 3, "I 5p": 3, "the rest": 7}, "shares_of_the_highest_filled_state_percent": {"N 2p": 41, "C 2p": 39, "Br 4p": 18, "I 5p": 1, "the rest": 1}, "shares_of_the_lowest_empty_state_percent": {"N 2p": 48, "C 2p": 40, "Br 4p": 3, "I 5p": 1, "the rest": 8}}, "ground_state": {"method": "r²SCAN+rVV10", "program": "our DFT code", "energy_above_hull_meV_per_atom": 291, "magnetic_order": "none"}, "notes_on_the_results": {"notes": ["What a shell has below the lowest energy that is counted, as in the 2s bands of N, O and F, is left out, so its count can be short. That limit may run through a band here, so the marks and centres of C 2p, H 1s, N 2p and F 2p may depend on it."]}, "run_times": {"this_property": ["Our DFT code, r²SCAN+rVV10 single point with density of states (36 atoms, 45 k-points, 360-point k-mesh for the density of states): 2.8 min on 16 vCPUs (Intel Xeon)."]}}